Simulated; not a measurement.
{"formula": "GaAl2P3", "space_group": "Cc", "property": "refractive index and optical absorption", "method": {"name": "r²SCAN by independent particles, moved to HSE06's gap, without excitons, local fields, phonons or spin–orbit coupling", "program": "dft", "known_error": "In our tests on 54 crystals with direct gaps over 1.2 eV, it missed the refractive index measured below the gap by 3% on average, while Abbe numbers were about a quarter too high, and absorption near the edge was often only half the measured."}, "notes": ["The onsets share the error of HSE06's gap. In our tests on 150 semiconductors to which it gave 1 to 4 eV, HSE06 missed the measured gap by 0.3 eV on average, and was up to about 1 eV too narrow in ionic ones.", "Coordinates of k are in the reciprocal axes of the conventional cell.", "The remaining notes are on the crystal's structure and ground state.", "The gap in r²SCAN is typically 20 to 30% too narrow, by our tests."], "caution": "Some of these results are doubtful; see the notes after them.", "structure": {"cell": {"a": 6.702, "b": 11.606, "c": 6.701, "beta": 109.48}, "sites": [["Ga", "4a", 0, 0.0831, 0], ["Al", "4a", 0.0002, 0.2498, 0.5001], ["Al", "4a", 0.4997, 0.0833, 0.5], ["P", "4a", 0.3749, 0.4168, 0.1252], ["P", "4a", 0.3752, 0.2502, 0.6251], ["P", "4a", 0.3749, 0.0834, 0.125]], "relaxed_in": "r²SCAN", "starting_structure": "a calculated one from the Alexandria database"}, "values": {"refractive_index_at_long_wavelengths": 2.79, "electronic_permittivity": 7.77, "refractive_index_at_589_nm": 2.99, "birefringence_at_long_wavelengths": 0.002, "birefringence_at_589_nm": 0.004, "abbe_number": null, "onset_of_direct_absorption_at_1_per_μm_eV": 3.36, "onset_above_band_gap_eV": 1.08, "onset_of_direct_absorption_at_10_per_μm_eV": 3.85, "direct_absorption_at_589_nm_per_μm": 0, "efficiency_of_an_ideal_solar_cell_0.5_μm_thick_by_direct_absorption_percent": 1.5}, "ground_state": {"method": "r²SCAN", "program": "dft", "energy_above_hull_meV_per_atom": 3, "magnetic_order": "none"}, "notes_on_the_results": {"notes": ["Every transition is moved up by 0.38 eV, which makes the least direct gap 2.63 eV, as in HSE06. The band gap in HSE06 is 2.29 eV, and without phonons nothing is absorbed between the two.", "The transition across r²SCAN's least direct gap, at a point near k = (0, 0.93, 0), is forbidden or nearly so: its Kane energy 2|p|²/m is under 0.01 eV. The first transition at that point whose mean Kane energy is 1 eV or more lies 1.43 eV higher.", "Direct absorption that is under 1 per μm, but can still matter in a thick piece, begins at the least direct gap of 2.63 eV.", "Some polarisation reaches 1 per μm at 3.33 eV, and at 3.45 eV all of them do, a spread of 0.13 eV.", "Up to 10 eV, the mean ε₂, smoothed, has peaks of 29 at 5.1 eV and 16 at 6.4 eV.", "The mean index rises by 0.1692 from 656 to 486 nm, for an Abbe number of 11.8, which doesn't count, since the crystal absorbs at or near those wavelengths.", "Sunlight (AM1.5G) offers 9.2 mA/cm² above the band gap of 2.29 eV, of which a film 500 nm thick on a mirror, with no reflection at its front, absorbs 0.9. With only the radiative loss of a perfect absorber with that gap, a film's efficiency would be 1.5%. That counts only direct absorption. With so indirect a gap a real film also absorbs with a phonon's help, as silicon does, and could be far more efficient."]}, "run_times": {"this_property": ["HSE06 single point with band energies (12 atoms, 36 k-points, bands at 2 k-points): 57 s on 16 vCPUs (Intel Xeon).", "r²SCAN single point with independent-particle optics, 2 runs (12 atoms, 84 k-points): 17 s (1 k-point for the optics, 20 empty bands) and 4.1 min (48 empty bands) on 4 vCPUs (AMD EPYC).", "Together these used 33 vCPU-minutes."]}}